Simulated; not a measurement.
{"formula": "Nb5V", "space_group": "Cmmm", "property": "magnetic ground state among collinear orders", "method": {"name": "r²SCAN", "program": "dft", "known_error": "On metals of V to Ni other than oxides and halides in our tests, it told rightly whether a magnet has a net moment or is an antiferromagnet in 82 of 96, made strong magnets' net moments 14% too large on average, and gave moments to 13 of 22 that have no magnetic order. Its competing phases and elements may have used any of our builds. Put on one zero, their energies agreed within 0.13 meV per atom in nine of ten, but about one magnetic run in fifty ended in another state."}, "notes": ["The moments are spins alone, and a site's is that within a sphere whose radius is about 0.4 of its atom's shortest bond.", "A label such as Nb3 counts that element's sites, in the structure's order.", "Plain r²SCAN's moments in the antiferromagnetic metals that we tested were about right where the measured ones are large, but 1 to 2 μB too high where those are about 2 μB or less. Plain r²SCAN also gives moments, small or large, to many metals that have no magnetic order."], "caution": "Some of these results are doubtful; see the notes after them.", "structure": {"cell": {"a": 4.593, "b": 13.947, "c": 3.273}, "sites": [["Nb", "2a", 0, 0, 0], ["Nb", "4i", 0, 0.3364, 0], ["Nb", "4j", 0, 0.1639, 0.5], ["V", "2c", 0.5, 0, 0.5]], "relaxed_in": "r²SCAN", "starting_structure": "a calculated one from the Alexandria database"}, "values": {"magnetic_order": "antiferromagnetic", "kind_of_order_is_decided_in_this_method": true, "net_moment_μB_per_formula_unit": 0.0, "site_moments_μB": {"Nb3": [0.08, -0.08], "V": [1.57, -1.57]}, "list_of_orders": [{"order": "the ground state's order (spins opposed in all of the V–V pairs at 3.27 Å, none at 4.59 Å and all at 7.34 Å)", "energy_meV_per_magnetic_atom": -31}, {"order": "spins opposed in all of the V–V pairs at 3.27 Å, all at 4.59 Å and half at 7.34 Å", "energy_meV_per_magnetic_atom": -25}, {"order": "spins opposed in half of the V–V pairs at 3.27 Å, all at 4.59 Å and half at 7.34 Å", "energy_meV_per_magnetic_atom": -5.5}, {"order": "spins opposed in half of the V–V pairs at 3.27 Å, none at 4.59 Å and none at 7.34 Å", "energy_meV_per_magnetic_atom": -3.4}, {"order": "parallel spins", "energy_meV_per_magnetic_atom": 0}]}, "ground_state": {"method": "r²SCAN", "program": "dft", "energy_above_hull_meV_per_atom": 34}, "notes_on_the_results": {"notes": ["By their coarse meshes of k-points, the list's energies can be several meV off.", "Spins are opposed in all of the V–V pairs at 3.27 Å and in none at 4.59 Å.", "This is the lowest state found from nine collinear starts. The list's distances and energies, per V, are from rougher runs with fewer k-points, on the structure relaxed from parallel spins. With the two compared states relaxed and with the full k-points, this state lies 33 meV per V below parallel spins. The list leaves out further states, from −2.5 up."]}}